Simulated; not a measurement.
{"formula": "LuBi2O4I", "space_group": "P4/mmm", "property": "band gap", "method": {"name": "HSE06, without phonons or spin–orbit coupling, but for the values that name the coupling", "program": "dft", "known_error": "In our tests on 56 compounds of Tl, Pb or Bi, HSE06 without spin–orbit coupling missed the measured gap by 0.5 eV on average, and was usually too wide."}, "notes": ["The change that spin–orbit coupling makes to the gap is from HSE06 made self-consistent with it.", "In our tests on 16 gaps under 4 eV, HSE06 with the coupling was 0.2 eV narrower than measured on average, and it can be 1 eV narrower in an ionic crystal."], "values": {"band_gap_eV": 2.22, "gap_type": "indirect", "valence_top_at": "X", "conduction_bottom_at": "Γ", "least_direct_gap_eV": 2.75, "least_direct_gap_at": "Γ", "band_gap_with_spin_orbit_eV": 1.78, "least_direct_gap_with_spin_orbit_eV": 2.02}, "structure": {"cell": {"a": 3.879, "c": 9.668}, "sites": [["Lu", "1a", 0, 0, 0], ["Bi", "2h", 0.5, 0.5, 0.2528], ["O", "4i", 0, 0.5, 0.1384], ["I", "1b", 0, 0, 0.5]], "relaxed_in": "r²SCAN", "starting_structure": "a measured one from the Crystallography Open Database"}, "ground_state": {"method": "r²SCAN", "program": "dft", "energy_above_hull_meV_per_atom": 0, "band_gap_eV": 1.81, "band_gap_with_spin_orbit_eV": 1.38, "magnetic_order": "none"}, "run_times": {"this_property": ["HSE06 single point with band energies, 2 runs (8 atoms): 11 s (36 k-points, bands at 1 k-point) and 17 s (72 k-points, bands at 4 k-points) on 16 vCPUs (AMD EPYC).", "HSE06+SOC single point with band energies (8 atoms, 36 k-points, bands at 1 k-point): 53 s on 16 vCPUs (AMD EPYC).", "Together these used 22 vCPU-minutes."]}}